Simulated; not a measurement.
{"material": "amorphous SiO₂/largely crystalline HfO₂ with an oxide layer of 50% Al and 50% Dy, at 3.6×10¹⁴ cations/cm²", "family": "thinner and thicker dipole layers between amorphous silica and largely crystalline hafnia", "design": {"dopant": "Al", "codopant": "Dy", "share": 50, "cations": 4}, "added_cations_1e14_per_cm2": {"Al": 1.81, "Dy": 1.81}, "method": "Learned potentials made this structure. NEP89 quenched the two films, and PET-MAD relaxed them, and then, with every mass set to 25 u, melted the middle of the stack at 5000 K, held it at 3200 K for 4.5 ps, cooled it to 1400 K in 9 ps and then to 100 K, and relaxed it. r²SCAN in our DFT code at 500 eV (PAW, Γ point, dipole correction) then relaxed it for up to 12 steps, towards 0.12 eV/Å. Atoms tagged 0 stayed where the potentials put them, and those tagged 2 moved as one body. The undoped stacks' and crystalline oxides' values were calculated beforehand in our DFT code, with the same PAW files. A threshold shift is the vacuum step of a blank, which is the same stack with a layer of HfO₂, less this stack's. The learned potential is poor for open 4f shells, so it melted Y in place of Dy, and only the DFT relaxation tells the two apart. There Dy is trivalent, with its 4f electrons held in the core, so their levels are left out of the gap. The blank's layer has as many cations as this one. What HSE06 adds to the blank is taken from a blank with eight. No cell was tested for whether bonds still join the silica to the hafnia.", "check_against_measurements": "At this dose the method failed its check. With La, Al and Y, mean shifts from the blank were 0.165 V off, where predicting no shift gives 0.166, though the three came out in the measured order. From the stack with no layer, which wasn't the check's zero, they were 0.05 V off. The measured values were interpolated or scaled from other doses, and the other elements and quantities are unchecked at this one. Measured with Al alone, in other stacks: +40 mV for each 10¹⁴/cm² (Suarez-Segovia et al., IEEE Electron Device Letters), and +0.12 V for 0.56 nm of its oxide (Zheng et al., IEEE Transactions on Electron Devices, 2022). Measured with Dy alone, in other stacks: about −0.25 V from a 1 nm cap, of which an unknown share reached the interface (Van Elshocht et al., Journal of Vacuum Science and Technology B 27, 209, 2009).", "limits": "There is no silicon channel, gate metal or fixed charge, and the layer was put at the interface by hand. The potentials have no explicit long-range electrostatics. PET-MAD's energies favour large dipoles more than r²SCAN's do, so it probably exaggerates differences between layers. The slab's free faces can set its gap. The melt's height is fixed by an assumed volume for each oxide, which the added thickness mostly repeats.", "note": "This is one small glass. Its step scatters from glass to glass by 0.6 to 1.2 V, depending on the layer, so only the mean of many is a prediction. A state's shares are as our DFT code divides it among the atoms, and another division would give other shares.", "caution": "Some of these results are doubtful; see the notes after them.", "zero_of_the_shifts": "The blank only adds HfO₂ to HfO₂, which should shift nothing, yet its vacuum step lies 0.21 ± 0.05 V from that of the stack with no layer, for an unknown cause. So the zero of these shifts is unsure by about that much, and those from the blank were mostly more negative than the measured ones. This layer's mean shift is negative from the blank and positive from the stack with no layer, so the calculation doesn't show which way it moves a threshold.", "threshold_shift_of_all_cells_V": {"mean": -0.112, "standard_error": 0.088, "cells": 124, "mean_from_the_stack_with_no_layer": 0.103}, "r2SCAN": {"vacuum_step_hafnia_less_silica_eV": -0.658, "slab_gap_eV": 4.343, "highest_filled_state_shares": {"O": 0.94, "Si": 0.0, "Hf": 0.06, "Dy": 0.0, "Al": 0.0}, "lowest_empty_state_shares": {"O": 0.59, "Si": 0.13, "Hf": 0.25, "Dy": 0.02, "Al": 0.01}, "threshold_shift_V": -0.402, "largest_force_left_eV_per_angstrom": 0.096, "dopants": {"Al": {"effective_coordination_number": 4.68, "oxygen_bond_angstrom": 1.81, "share_of_its_oxygens_on_Si": 0.4, "share_of_its_oxygens_on_Hf": 0.8}, "Dy": {"effective_coordination_number": 4.4, "oxygen_bond_angstrom": 2.217, "share_of_its_oxygens_on_Si": 0.56, "share_of_its_oxygens_on_Hf": 0.67}}, "Si_O_Si_bridges": 43, "oxygens_on_one_Si": 10, "O_O_bonds": 0}, "structure_from_the_learned_potentials": {"cell_angstrom": [10.5, 10.5, 28.0], "elements": "O O Si O O O O Si Si O O Si O O O Si O O Si Si Si O O Si O O O Si O O Si Si O O O O O Si Si O O O Si Si O O Si O O Si O O O O O O O O O Si O Si Si O O O O Si Si O O Si Hf O O O Hf Hf O O O Hf O Hf O Hf Hf O O Hf Hf O O O O Hf O O O O Hf Hf O Hf Hf O O O O O O O O O Hf Hf Hf Hf O O O O O Hf O O Hf O O O O Hf O O O Hf Hf O O O Hf O O O O O O Dy Al O O O Dy Al", "tags": "1000101110101100011011011111001100111011010100010001010111100101000010001122121211112122222221222112121221121122111212221221111111121222112212211111111111", "positions_angstrom": [[10.238, 2.985, 10.616], [0.514, 7.755, 8.264], [7.578, 5.099, 6.303], [5.448, 2.96, 7.657], [2.018, 1.38, 15.138], [6.96, 9.418, 6.086], [1.424, 2.464, 12.629], [9.006, 3.842, 11.236], [2.853, 0.383, 9.836], [1.35, 4.02, 5.718], [7.476, 1.022, 13.742], [0.034, 3.964, 6.703], [1.492, 1.058, 10.419], [5.724, 9.306, 12.228], [3.249, 5.728, 5.949], [6.077, 6.374, 8.556], [7.47, 6.648, 5.729], [9.437, 6.517, 9.561], [0.52, 1.79, 11.462], [3.808, 7.034, 6.713], [6.127, 4.492, 10.658], [7.676, 4.004, 10.326], [5.039, 7.69, 5.884], [8.311, 1.346, 12.43], [1.168, 6.193, 12.977], [8.503, 9.158, 9.65], [9.888, 0.854, 12.195], [6.429, 5.48, 13.523], [6.71, 7.757, 7.989], [0.316, 5.029, 7.894], [8.006, 0.213, 9.497], [4.103, 9.527, 12.467], [4.504, 6.445, 8.087], [2.979, 3.756, 7.79], [8.539, 3.006, 12.55], [3.642, 10.169, 11.033], [9.712, 5.205, 11.878], [4.164, 3.02, 8.614], [8.988, 7.845, 10.453], [3.094, 5.617, 15.196], [4.05, 3.232, 5.466], [1.373, 5.958, 10.269], [5.555, 2.891, 6.05], [2.043, 2.666, 14.111], [9.461, 0.794, 8.897], [3.743, 1.508, 9.022], [9.966, 0.881, 7.367], [7.658, 0.912, 10.939], [0.534, 10.145, 7.055], [2.902, 4.169, 6.198], [2.411, 9.718, 8.794], [6.066, 6.035, 10.12], [6.595, 4.036, 5.538], [6.066, 4.486, 12.287], [0.008, 2.388, 7.09], [5.95, 6.936, 13.092], [7.792, 7.664, 11.518], [3.342, 8.14, 12.887], [3.855, 0.07, 13.652], [0.559, 6.25, 8.905], [9.084, 4.483, 6.137], [6.817, 8.225, 12.682], [1.488, 8.949, 7.708], [4.863, 3.718, 9.969], [8.576, 0.774, 6.557], [6.12, 1.372, 5.875], [6.996, 5.216, 7.838], [7.029, 0.372, 6.811], [0.426, 6.344, 11.571], [2.605, 8.134, 6.822], [6.599, 0.377, 8.436], [6.583, 7.89, 6.365], [2.318, 7.216, 14.349], [10.311, 1.594, 17.56], [6.493, 5.454, 22.526], [1.574, 0.206, 20.72], [4.446, 3.509, 18.39], [2.685, 8.953, 21.002], [8.215, 1.931, 18.932], [9.35, 3.704, 20.522], [0.995, 3.573, 14.996], [1.87, 5.498, 17.017], [7.739, 0.101, 16.707], [9.312, 3.525, 18.332], [4.05, 1.956, 22.49], [8.02, 8.809, 15.895], [0.098, 0.202, 22.107], [4.104, 0.206, 20.526], [9.299, 1.955, 22.482], [2.688, 1.956, 21.011], [7.934, 5.453, 20.998], [9.297, 5.458, 22.478], [6.494, 8.949, 22.527], [3.121, 3.687, 16.796], [1.241, 1.954, 22.534], [5.349, 0.2, 22.111], [4.101, 3.703, 20.527], [8.399, 3.854, 16.555], [0.676, 3.983, 17.765], [6.82, 3.701, 20.719], [4.345, 7.202, 18.46], [5.348, 7.201, 22.105], [7.755, 7.018, 16.765], [5.348, 3.702, 22.112], [7.936, 1.953, 21.004], [5.52, 5.488, 17.962], [3.02, 5.41, 18.844], [1.571, 3.704, 20.721], [5.565, 3.405, 16.392], [5.346, 8.866, 18.109], [9.348, 7.202, 20.515], [6.821, 0.202, 20.717], [2.998, 7.301, 16.983], [2.377, 0.145, 17.227], [9.141, 0.111, 18.375], [0.096, 3.704, 22.11], [1.463, 8.733, 17.379], [2.684, 5.455, 21.004], [1.24, 5.456, 22.528], [9.352, 0.207, 20.52], [7.874, 5.413, 14.274], [4.099, 7.201, 20.52], [6.493, 1.95, 22.531], [4.261, 0.049, 18.268], [8.456, 5.414, 18.79], [9.815, 8.777, 16.557], [1.65, 2.139, 17.118], [5.349, 1.749, 18.434], [0.666, 6.41, 15.509], [0.649, 6.834, 18.055], [0.158, 9.327, 18.768], [0.096, 7.203, 22.102], [8.08, 8.901, 18.883], [1.567, 7.204, 20.71], [4.051, 8.951, 22.477], [7.934, 8.952, 20.996], [6.912, 5.146, 16.477], [7.7, 8.659, 13.976], [6.818, 7.203, 20.709], [1.242, 8.95, 22.527], [9.265, 7.311, 18.404], [9.3, 8.954, 22.472], [4.049, 5.456, 22.482], [2.067, 9.0, 15.287], [10.342, 7.86, 11.418], [3.569, 3.163, 14.056], [4.656, 0.269, 16.18], [10.057, 5.027, 14.322], [3.127, 10.47, 15.251], [5.554, 5.207, 14.854], [2.913, 8.868, 18.936], [2.812, 2.133, 18.822], [6.386, 1.446, 15.669], [4.158, 4.183, 15.33]]}, "structure_after_r2SCAN": {"cell_angstrom": [10.5, 10.5, 28.0], "elements": "O O Si O O O O Si Si O O Si O O O Si O O Si Si Si O O Si O O O Si O O Si Si O O O O O Si Si O O O Si Si O O Si O O Si O O O O O O O O O Si O Si Si O O O O Si Si O O Si Hf O O O Hf Hf O O O Hf O Hf O Hf Hf O O Hf Hf O O O O Hf O O O O Hf Hf O Hf Hf O O O O O O O O O Hf Hf Hf Hf O O O O O Hf O O Hf O O O O Hf O O O Hf Hf O O O Hf O O O O O O Dy Al O O O Dy Al", "tags": "1000101110101100011011011111001100111011010100010001010111100101000010001122121211112122222221222112121221121122111212221221111111121222112212211111111111", "positions_angstrom": [[10.234, 2.919, 10.521], [0.514, 7.755, 8.264], [7.578, 5.099, 6.303], [5.448, 2.96, 7.657], [2.004, 1.13, 14.93], [6.96, 9.418, 6.086], [1.311, 2.562, 12.625], [9.009, 3.786, 11.142], [2.892, 0.358, 9.834], [1.35, 4.02, 5.718], [7.492, 0.991, 13.694], [0.034, 3.964, 6.703], [1.565, 1.038, 10.482], [5.755, 9.116, 12.069], [3.249, 5.728, 5.949], [6.077, 6.374, 8.556], [7.47, 6.648, 5.729], [9.448, 6.495, 9.51], [0.513, 1.774, 11.43], [3.808, 7.034, 6.713], [6.133, 4.473, 10.637], [7.666, 3.96, 10.261], [5.039, 7.69, 5.884], [8.33, 1.31, 12.396], [1.243, 5.995, 12.865], [8.516, 9.144, 9.701], [9.902, 0.81, 12.148], [6.55, 5.38, 13.536], [6.71, 7.757, 7.989], [0.316, 5.029, 7.894], [8.011, 0.194, 9.496], [4.136, 9.308, 12.33], [4.504, 6.445, 8.087], [2.979, 3.756, 7.79], [8.592, 2.97, 12.487], [3.706, 10.049, 10.937], [9.737, 5.138, 11.76], [4.164, 3.02, 8.614], [9.006, 7.789, 10.438], [3.186, 5.264, 14.967], [4.05, 3.232, 5.466], [1.416, 5.94, 10.218], [5.555, 2.891, 6.05], [2.122, 2.502, 14.042], [9.461, 0.794, 8.897], [3.743, 1.508, 9.022], [9.966, 0.881, 7.367], [7.657, 0.911, 10.915], [0.534, 10.145, 7.055], [2.902, 4.169, 6.198], [2.411, 9.718, 8.794], [6.05, 6.015, 10.111], [6.595, 4.036, 5.538], [6.109, 4.466, 12.259], [0.008, 2.388, 7.09], [6.062, 6.878, 13.249], [7.796, 7.46, 11.438], [3.41, 7.889, 12.701], [3.862, -0.183, 13.523], [0.559, 6.25, 8.905], [9.084, 4.483, 6.137], [6.874, 8.108, 12.598], [1.488, 8.949, 7.708], [4.85, 3.714, 9.963], [8.576, 0.774, 6.557], [6.12, 1.372, 5.875], [6.996, 5.216, 7.838], [7.029, 0.372, 6.811], [0.461, 6.274, 11.52], [2.605, 8.134, 6.822], [6.599, 0.377, 8.436], [6.583, 7.89, 6.365], [2.454, 6.946, 14.231], [10.356, 1.247, 17.394], [6.479, 5.083, 22.295], [1.56, -0.165, 20.489], [4.501, 3.173, 18.211], [2.671, 8.582, 20.771], [8.22, 1.559, 18.702], [9.337, 3.334, 20.29], [1.159, 3.398, 15.059], [1.889, 5.106, 16.759], [7.768, -0.233, 16.551], [9.363, 3.125, 18.115], [4.036, 1.585, 22.259], [8.106, 8.536, 15.683], [0.084, -0.168, 21.876], [4.09, -0.164, 20.295], [9.285, 1.585, 22.25], [2.674, 1.585, 20.78], [7.921, 5.083, 20.767], [9.284, 5.088, 22.246], [6.48, 8.578, 22.295], [3.226, 3.337, 16.616], [1.228, 1.583, 22.303], [5.335, -0.17, 21.88], [4.087, 3.332, 20.296], [8.48, 3.467, 16.343], [0.737, 3.624, 17.652], [6.806, 3.331, 20.488], [4.317, 6.866, 18.229], [5.334, 6.83, 21.873], [7.867, 6.748, 16.568], [5.335, 3.331, 21.881], [7.922, 1.582, 20.772], [5.557, 5.17, 17.877], [3.012, 5.084, 18.599], [1.557, 3.333, 20.489], [5.668, 3.143, 16.285], [5.324, 8.524, 17.886], [9.334, 6.832, 20.284], [6.807, -0.168, 20.485], [3.012, 6.965, 16.675], [2.367, -0.185, 17.007], [9.177, -0.251, 18.166], [0.082, 3.333, 21.878], [1.46, 8.37, 17.134], [2.671, 5.085, 20.773], [1.226, 5.086, 22.297], [9.338, -0.163, 20.288], [8.031, 5.279, 14.17], [4.085, 6.83, 20.289], [6.479, 1.579, 22.299], [4.249, -0.288, 18.058], [8.398, 5.028, 18.49], [9.894, 8.59, 16.321], [1.681, 1.834, 16.937], [5.386, 1.398, 18.205], [0.736, 6.145, 15.304], [0.66, 6.457, 17.788], [0.141, 8.86, 18.592], [0.082, 6.832, 21.87], [8.084, 8.558, 18.654], [1.554, 6.833, 20.478], [4.037, 8.581, 22.245], [7.921, 8.582, 20.765], [7.068, 4.853, 16.501], [7.845, 8.678, 13.758], [6.805, 6.832, 20.478], [1.228, 8.58, 22.295], [9.315, 6.992, 18.21], [9.286, 8.584, 22.24], [4.035, 5.086, 22.25], [2.08, 8.729, 15.081], [10.358, 7.789, 11.406], [3.676, 2.867, 13.928], [4.646, -0.008, 16.008], [10.155, 4.736, 14.12], [3.109, 10.21, 15.096], [5.699, 4.999, 14.85], [2.895, 8.497, 18.698], [2.855, 1.76, 18.616], [6.412, 1.181, 15.636], [4.306, 3.905, 15.191]]}, "notes_on_the_results": {"known_limit": "Where our DFT code holds a lanthanide's 4f shell in the core, it uses pslibrary's PAW files with an added f projector. That projector was set by agreement with VASP, so a repeat in VASP isn't wholly independent. "}, "run_times": ["melt and quench of 2 cells with the learned potential PET-MAD, 64 runs (154 atoms): 1,965 to 4,939 s each on 4 vCPUs (AMD EPYC, Intel Xeon).", "r²SCAN relaxation in our DFT code, 126 runs (154 atoms): 100 to 594 s each on 16 vCPUs (AMD EPYC, Intel Xeon).", "HSE06 single point in our DFT code, 4 runs (154 atoms): 413 to 609 s each on 16 vCPUs (AMD EPYC)."]}